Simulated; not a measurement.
{"formula": "Mo2RuB2", "space_group": "Pnnm", "property": "dilute substitutional solute", "of": {"solute": "Si"}, "method": {"name": "r²SCAN supercell, relaxed in a fixed cell and corrected for its strain", "program": "dft", "known_error": "In pure non-magnetic metals, plain r²SCAN missed 22 measured heats of solution by 0.13 eV on average and up to 0.5, 32 changes of volume by 0.6 Å³ and up to 3.8, with transition metals' the worst, and 18 bindings with a vacancy by 0.07 eV and up to 0.2, and all three heats at saturation were 0.3 to 0.7 eV too high; no compound was checked."}, "notes": ["One atom of Si took the place of one of B or Ru or Mo in a supercell of 80 atoms that repeats every 9.7 Å, and the atoms were relaxed in the fixed cell. Each of five unlike sites was calculated.", "An element's sites are numbered in the order in which the structure lists them."], "values": {"replaces": "B", "site": ["B", "4g", 0.3788, 0.2662, 0], "heat_of_solution_from_its_element_eV": -0.05, "chemical_potential_of_the_replaced_atom_for_that_heat_from_its_element_eV": -0.77, "heat_of_solution_at_saturation_eV": 2.04, "change_of_volume_Å3_per_solute_atom": 7.5}, "structure": {"cell": {"a": 7.473, "b": 9.578, "c": 3.077}, "sites": [["Mo", "4g", 0.0775, 0.1389, 0], ["Mo", "4g", 0.3075, 0.8693, 0], ["Ru", "4g", 0.1187, 0.6069, 0], ["B", "4g", 0.3788, 0.2662, 0], ["B", "4g", 0.3857, 0.46, 0]], "relaxed_in": "r²SCAN", "starting_structure": "a calculated one from the Materials Project"}, "ground_state": {"method": "r²SCAN", "program": "dft", "energy_above_hull_meV_per_atom": 15, "magnetic_order": "none"}, "notes_on_the_results": {"notes": ["Its heat of solution on B1 is −0.05 eV, counted from Si (space group Fd-3m), so dissolving it gives off heat. That is for the growth of the host that favours the solute most, with a chemical potential, counted from the element at 0 K, of −0.77 eV for B, in equilibrium with elemental Ru, solid MoB from the Materials Project and solid MoRu₇ from our own calculations. The heat would be 0.49 eV on Ru, 0.82 eV on B2, 1.08 eV on Mo2 and 2.00 eV on Mo1, in the growth that favours each. So those differences needn't be site preferences. The Si prefers the site of B1 to that of Ru by 0.54 eV where the host is grown poorest in B, and the site of B1 to that of Ru by 0.49 eV where it is poorest in Ru or Mo. At saturation the heat on B1 is 2.04 eV, with chemical potentials, counted from the elements at 0 K, of −2.09 eV for Si and −0.77 eV for B, in equilibrium with elemental Ru, solid MoB from the Materials Project, solid Mo₂Ru₅SiB₂ from Alexandria and solid MoRu₇ from our own calculations. That heat depends on how stable solid Mo₂Ru₅SiB₂ and solid MoRu₇ really are, for which only a predicted structure was used. The higher the heat at saturation, the less dissolves.", "With the Si on B1, relaxing moves the nearest atoms: 1 B by 0.03 Å outwards; 2 Ru by 0.26 Å outwards. The Si ends 0.25 Å off the site, and as nearest neighbours has 1 B at 2.14 Å, 2 Ru at 2.27 Å and 6 Mo at 2.47 to 2.55 Å. By the cell's stress and the host's bulk modulus, each atom of Si would swell the crystal by 7.5 Å³, or 68% of a mean atom's volume. For the fixed cell's strain, 0.04 eV has been taken off its energy there. For a large misfit, larger cells changed the heats by up to 0.2 eV in our three tests, and may change them by more. This state has no moments, and no run started with one on the solute.", "On Ru the Si would change the volume by −1.5 Å³, and has 3 B at 2.23 to 2.40 Å and 1 Ru at 2.54 Å. On B2 it would change the volume by +7.7 Å³, and has 2 B at 2.08 Å, 1 Ru at 2.35 Å and 6 Mo at 2.37 to 2.43 Å. On Mo2 it would change the volume by −0.6 Å³, ends 0.76 Å off the site, and has 1 B at 2.22 Å and 4 Ru at 2.40 to 2.51 Å. On Mo1 it would change the volume by −2.3 Å³, and has 7 B at 2.38 to 2.45 Å, 3 Ru at 2.48 to 2.71 Å and 2 Mo at 2.69 Å.", "No site between the atoms was calculated. Each cell was relaxed again after the Si had been pushed 0.3 Å off its place, so that no symmetry could hold it. That gained no more than 0.02 eV. A lower form may still have been missed. Zero-point motion and the entropy of vibrations are left out."]}, "run_times": {"this_property": ["Choice of a supercell: 2 s on 16 vCPUs (AMD EPYC).", "r²SCAN single point, 13 runs: from 19 s (20 atoms, 756 k-points) to 4.6 min (80 atoms, 189 k-points) on 16 vCPUs, summing to 26 min.", "r²SCAN relaxation in a fixed cell, 15 runs (80 atoms, 3×3×3 k-mesh): from 47 s (5 steps) to 4.5 min (6 steps) on 16 vCPUs, summing to 24 min.", "Together these used 13 vCPU-hours.", "Its runs, timed or not, include those on the perfect crystal, but not any shared ones behind its elements' energies and its competing phases."]}}